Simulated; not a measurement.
{"formula": "K2Ca(SO4)2·H2O", "space_group": "P2_1/m", "property": "orbital make-up of the electronic states", "method": {"name": "r²SCAN, with Löwdin's projections of the states", "program": "our DFT code", "known_error": "In our tests on 61 crystals, our DFT code and VASP agreed within 0.05 eV on a centre and 1 point on a share nine times in ten, but another choice of orbitals often changes a share by 10 to 60% of itself, and typically moves a centre by 0.1 eV, or by 0.3 for an early metal's d and 0.7 for a metal's p."}, "notes": ["Our DFT code projects the states on free atoms' orbitals, made orthogonal by Löwdin's method, and our own script averages over energy, so counts and shares are approximate.", "A shell's centre is the mean energy of the middle 80% of its filled states, over all its element's atoms, and its marks are the means around their 10% and 90% points. Its count includes its share of the bonds, so a formally empty shell has one too.", "What a shell has below the lowest energy that is counted, as in the 2s bands of N, O and F, is left out, so its count can be short.", "Energies are from the valence-band top, and states are counted down to −12 eV, or −17 for K 3p. A shell may have gaps between its marks, so its centre is a mean and needn't be a level. Weight in a distant band can pull a mark far out, and the centre too.", "The shares of the highest filled and the lowest empty state are means over any states that are degenerate with them. Those within 0.3 eV can differ, since a flatter band nearby can outweigh that state.", "The empty d shell of Ca is projected on for the shares, and not for the counts.", "The d shell of Ca is wide enough to take in part of the neighbours' states, so its weight in the filled states can be too high.", "The remaining notes are on the crystal's structure and ground state.", "The gap in r²SCAN is typically 20 to 30% too narrow, by our tests."], "caution": "Some of these results are doubtful; see the notes after them.", "structure": {"cell": {"a": 6.23, "b": 7.119, "c": 9.741, "beta": 103.94}, "sites": [["K", "4f", 0.1954, 0.0078, 0.3359], ["Ca", "2e", 0.3333, 0.25, 0.9673], ["H", "4f", 0.4038, 0.6397, 0.7518], ["S", "2e", 0.2665, 0.25, 0.6381], ["S", "2e", 0.8393, 0.25, 0.9886], ["O", "2e", 0.0182, 0.25, 0.1183], ["O", "2e", 0.0525, 0.25, 0.5314], ["O", "2e", 0.4499, 0.25, 0.5657], ["O", "2e", 0.5009, 0.25, 0.2231], ["O", "2e", 0.9427, 0.25, 0.8664], ["O", "4f", 0.2804, 0.0828, 0.7317], ["O", "4f", 0.3063, 0.5832, 0.0199]], "relaxed_in": "r²SCAN", "starting_structure": "a measured one from the Crystallography Open Database"}, "values": {"filled_shells": {"K 3p": {"electrons_per_atom": 6.0, "centre_eV": -11.04, "lower_mark_eV": -11.2, "upper_mark_eV": -10.9}, "H 1s": {"electrons_per_atom": 0.4, "centre_eV": -6.8, "lower_mark_eV": -8.4, "upper_mark_eV": -3.9}, "S 3p": {"electrons_per_atom": 1.2, "centre_eV": -5.75, "lower_mark_eV": -6.2, "upper_mark_eV": -4.2}, "O 2p": {"electrons_per_atom": 5.0, "centre_eV": -2.6, "lower_mark_eV": -6.5, "upper_mark_eV": -0.2}}, "shares_within_0.3_eV_of_the_valence_band_top_percent": {"O 2p": 99, "the rest": 1}, "shares_within_0.3_eV_of_the_conduction_band_bottom_percent": {"H 1s": 5, "O 2p": 4, "Ca 3d": 1, "the rest": 91}, "shares_of_the_highest_filled_state_percent": {"O 2p": 99, "the rest": 1}, "shares_of_the_lowest_empty_state_percent": {"H 1s": 4, "O 2p": 2, "Ca 3d": 1, "the rest": 92}}, "ground_state": {"method": "r²SCAN", "program": "our DFT code", "energy_above_hull_meV_per_atom": 0, "magnetic_order": "none"}, "notes_on_the_results": {"notes": ["The highest energy at which K 3p holds most of the states is −10.81 eV, and the next band begins 1.90 eV above that.", "The rest of the states lies in shells that aren't named, such as most elements' outer s, or in no orbital, as between the atoms. At the conduction-band bottom it is so large that the named shells are a poor description. Most metals' empty p shells aren't projected on, so their neighbours' counts and shares take in part of that weight."]}, "run_times": {"this_property": ["Our DFT code, r²SCAN single point with density of states, 2 runs (32 atoms, 48 k-points, 432-point k-mesh for the density of states): 57 to 58 s each on 16 vCPUs (AMD EPYC).", "Of these, the runs added for the analysis of the shells (methods run: r²SCAN) used 15 vCPU-minutes.", "Of these, the runs added for the analysis of the band edges (methods run: r²SCAN) used 15 vCPU-minutes.", "A calculation may also rest on runs that weren't added for it."]}}